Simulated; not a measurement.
{"formula": "CuTaSe3", "space_group": "Pnma", "property": "relaxed structure and formation energy", "method": {"name": "r²SCAN", "program": "dft", "known_error": "On compounds other than oxides and halides in our tests, it missed measured formation enthalpies by 0.06 eV per atom and volumes by 1.6% on average. Its competing phases and elements may have used any of our builds. Put on one zero, their energies agreed within 0.13 meV per atom in nine of ten, but about one magnetic run in fifty ended in another state."}, "notes": ["A learned potential took the relaxation's first steps, and DFT finished it. No distortion of lower symmetry was looked for, except any that an order of spins or orbitals brings, so the crystal may be unstable against one.", "The values with spin–orbit coupling rest on a further run, with no atom moved. All the others leave it out.", "The hull is built from a list of measured and predicted phases of these elements, in the same method. Most of those were relaxed by a learned potential and then loosely by DFT, which in a few left the potential's cell as it was.", "In our tests the cohesive energies of 22 transition metals missed by 0.4 eV per atom on average, and a compound carries its elements' errors in proportion.", "A label such as Se1 counts that element's sites, in the structure's order.", "The formation energy is relative to fcc Cu, bcc Ta and trigonal Se.", "Our list of phases has no other structure of this formula, so none was compared.", "r²SCAN puts Cu's and Ag's filled d levels too high, so such a compound's gap is typically 0.6 to 1.1 eV too narrow, and can close."], "caution": "Some of these results are doubtful; see the notes after them.", "values": {"formation_energy_eV_per_atom": -0.719, "energy_above_hull_meV_per_atom": 0, "cohesive_energy_eV_per_atom": 4.61, "band_gap_eV": 0.37, "gap_is_direct": false, "least_direct_gap_eV": 0.42, "density_g_per_cm3": 7.12, "volume_Å3_per_atom": 22.47, "magnetic_order": "none", "formation_energy_with_spin_orbit_eV_per_atom": -0.717, "band_gap_with_spin_orbit_eV": 0.34, "least_direct_gap_with_spin_orbit_eV": 0.37, "dimensions_of_bonding": 3, "is_polar": false, "nearest_neighbours_Å": {"Cu–Se": 2.36, "Ta–Se": 2.42}, "neighbours": {"Cu": "4 Se (1 at 2.36, 2 at 2.40 and 1 at 2.43 Å) and 2 Ta at 2.84 Å [CuSe₄ tetrahedron, angles 99 to 114°]", "Ta": "6 Se at 2.42 to 2.87 Å and 2 Cu at 2.84 Å [TaSe₆ octahedron, uneven bonds, angles 77 to 105°]", "Se1": "1 Cu at 2.36 Å and 2 Ta at 2.56 Å", "Se2": "1 Cu at 2.43 Å and 3 Ta (2 at 2.66 and 1 at 2.87 Å)", "Se3": "2 Cu at 2.40 Å and 1 Ta at 2.42 Å"}, "shortest_distances_of_other_pairs_Å": {"Cu–Cu": 3.64, "Ta–Ta": 3.64}, "lowest_mixture_of_other_formulas": [{"formula": "Cu3TaSe4", "space_group": "P-43m", "share_of_atoms": 0.533, "formation_energy_eV_per_atom": -0.599, "structure_is_from": "the Materials Project"}, {"formula": "TaSe3", "space_group": "P2_1/m", "share_of_atoms": 0.267, "formation_energy_eV_per_atom": -0.749, "structure_is_from": "the Materials Project"}, {"formula": "TaSe2", "space_group": "R3m", "share_of_atoms": 0.2, "formation_energy_eV_per_atom": -0.939, "structure_is_from": "the Materials Project"}], "energy_above_that_mixture_meV_per_atom": -12}, "structure": {"cell": {"a": 9.983, "b": 3.644, "c": 12.354}, "sites": [["Cu", "4c", 0.2254, 0.25, 0.2188], ["Ta", "4c", 0.3919, 0.25, 0.8674], ["Se", "4c", 0.282, 0.25, 0.4045], ["Se", "4c", 0.4181, 0.25, 0.0984], ["Se", "4c", 0.4197, 0.25, 0.673]], "relaxed_in": "r²SCAN", "before_relaxation": {"source": "a calculated one from the Alexandria database", "space_group": "Pnma", "cell": {"a": 10.054, "b": 3.654, "c": 12.43}, "sites": [["Cu", "4c", 0.2236, 0.25, 0.2182], ["Ta", "4c", 0.3928, 0.25, 0.8672], ["Se", "4c", 0.2819, 0.25, 0.4047], ["Se", "4c", 0.4173, 0.25, 0.0973], ["Se", "4c", 0.4231, 0.25, 0.6724]]}}, "notes_on_the_results": {"notes": ["With a gap as narrow as this crystal's, r²SCAN can put the wrong valley lowest, as it does in Ge.", "Through its 4 Se, Cu shares edges with 2 Ta, and corners with 2 Cu (Cu–Se–Cu 99°) and 3 Ta. Through its 6 Se, Ta shares edges with 2 Cu and 4 Ta, and corners with 3 Cu.", "The relaxed crystal is itself among the listed phases, one built by analogy with a form of CuTaS₃.", "No moments survive from a start with parallel spins.", "The band gap is indirect, from a point near k = (0, 0.06, 0) to the zone-boundary point k = (0, 0, 0.5). At their nearest, the two edges' k-points lie 0.28 Å⁻¹ apart. The least direct gap lies at Γ. Here k is in the reciprocal axes of the conventional cell."]}, "run_times": {"relaxation_and_ground_state": ["The learned potential PET-MAD, first guess at the structure, which DFT may not use (20 atoms): 15 s on 4 vCPUs (AMD EPYC).", "r²SCAN single point, 6 runs (20 atoms): from 17 s (32 k-points, light settings) to 40 s (96 k-points) on 4 vCPUs (AMD EPYC), summing to 3.0 min.", "r²SCAN relaxation (20 atoms, 48 k-points, 6 steps): 16 s on 16 vCPUs (AMD EPYC).", "r²SCAN single point with band energies, 2 runs (20 atoms, 60 k-points): 13 s (bands at 15 k-points) and 24 s (bands at 87 k-points) on 16 vCPUs (AMD EPYC).", "r²SCAN single point with band energies, 2 runs (20 atoms, 60 k-points, bands at 7 k-points): 28 to 29 s each on 4 vCPUs (AMD EPYC).", "r²SCAN+SOC single point with band energies (20 atoms, 32 k-points, bands at 12 k-points): 29 s on 16 vCPUs (AMD EPYC).", "Together these used 39 vCPU-minutes."]}}